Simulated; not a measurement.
{"formula": "YMg11Cu", "space_group": "C2/m", "property": "optical response and colour of a metal", "method": {"name": "r²SCAN", "program": "dft", "known_error": "In our tests on 21 metals, its reflectance near 633 nm missed the measured one by 4 percentage points in the median, but by 19 to 28 in copper, TiN and AuAl₂, and in an earlier test by 38 in VN."}, "notes": ["The spectrum is that of independent particles, without local fields or spin–orbit coupling. The free electrons' damping isn't calculated, but taken as 0.1 eV. The transitions between bands are smeared by 0.1 eV, and their lifetimes, which would smooth peaks and dips, are left out.", "A reflectance is a flat surface's at normal incidence, and the colour is that of its mirror reflection in daylight. They and ε are means over polarisations. The film is free-standing and has that mean ε, and the sunlight is AM1.5G. The sphere is far smaller than the wavelength, and a value for a range is a mean over photon energy. The dip is the lowest clear local minimum from 390 to 750 nm, and its place is only rough.", "The lowest plasmon is taken as the first energy at which ε₁ rises through zero with an ε₂ under 2, or under 5 if that zero is sharp. The strongest peak of energy loss can lie far higher. Over 8 eV ε₁ often grazes zero, so the plasmon can be many eV wide, and another zero could have counted. Its energy hasn't been tested against measurement."], "structure": {"cell": {"a": 5.689, "b": 14.298, "c": 7.573, "beta": 110.75}, "sites": [["Y", "2a", 0, 0, 0], ["Mg", "2c", 0, 0, 0.5], ["Mg", "4e", 0.25, 0.25, 0], ["Mg", "8j", 0.0961, 0.3976, 0.2185], ["Mg", "8j", 0.1845, 0.1701, 0.3579], ["Cu", "2d", 0, 0.5, 0.5]], "relaxed_in": "r²SCAN", "starting_structure": "a calculated one from the Alexandria database"}, "values": {"unscreened_plasma_energy_of_free_electrons_eV": 4.45, "least_unscreened_plasma_energy_over_polarisations_eV": 4.04, "polarisation_of_plasmon_and_onset": "in the direction in which the crystal conducts best", "lowest_plasmon_eV": 11.11, "interband_onset_eV": null, "reflectance_percent": {"450 nm": 78, "550 nm": 77, "633 nm": 74, "650 nm": 74}, "permittivity_at_633_nm": {"ε1": -20, "ε2": 24}, "dip_in_reflectance": {"wavelength_nm": 720, "reflectance_percent": 73}, "interband_ε2": {"0.5 eV": 120, "0.75 eV": 69, "1 eV": 48, "1.25 eV": 40, "1.5 eV": 35, "2 eV": 23, "3 eV": 6.7, "5 eV": 1.5}, "plasmonic_quality_−ε1/ε2_at_633_nm": 0.84, "colour_CIELAB": {"L*": 90, "a*": 0, "b*": -1, "C*": 1}, "sunlight_absorbed_by_an_opaque_piece_percent": 24, "daylight_through_a_10_nm_film_percent": 18, "width_of_hyperbolic_range_eV": 0.0, "absorption_of_a_small_sphere_in_water_um2_per_um3": {"400 to 700 nm": 10, "700 to 1350 nm": 3.1}, "mean_interband_ε2_from_800_to_2500_nm": 57}, "ground_state": {"method": "r²SCAN", "program": "dft", "energy_above_hull_meV_per_atom": 22, "magnetic_order": "none"}, "notes_on_the_results": {"notes": ["The free electrons' plasma energy is 4.45 eV (5.1 at 3° from a, 4.1 nearly perpendicular to the ab plane and 4.0 along b). The plasmon is given for light polarised in the direction in which the crystal conducts best. With the transitions between bands, the lowest plasmon lies at 11.11 eV, where that polarisation's ε₁ rises through zero and ε₂, with the free electrons' part, is 0.17.", "For light polarised in the direction in which the crystal conducts best, the ε₂ of the transitions between bands is already over 1 at 0.3 eV, the lowest energy that is looked at, so no onset is given. A clear window, in which it stays under 1 just above the plasmon, is looked for only where the plasmon lies under 5 eV.", "At 633 nm, depending on the polarisation, the reflectance runs from 72 to 77%, a contrast of 5 points.", "The absorption of a small sphere of it in water has no strong, clear peak between 0.5 and 5 eV, but rises to 259 μm² per μm³ by 5 eV. The sphere's plasmon needs ε₁ near −3.5 and a small ε₂."]}, "run_times": {"this_property": ["r²SCAN single point with independent-particle optics (13 atoms, 240 k-points, 160 bands, k·p interpolation between the k-points): 63 s on 16 vCPUs (AMD EPYC)."]}}